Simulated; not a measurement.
{"formula": "Te6O11Cl2", "space_group": "Cmcm", "property": "refractive index and optical absorption", "method": {"name": "r²SCAN+rVV10 by independent particles, moved to HSE06's gap, without excitons, local fields, phonons or spin–orbit coupling", "program": "dft", "known_error": "In our tests on 54 crystals with direct gaps over 1.2 eV, it missed the refractive index measured below the gap by 3% on average, while Abbe numbers were about a quarter too high, and absorption near the edge was often only half the measured."}, "notes": ["Local fields would lower the index and the absorption most for light polarised perpendicular to its chains. If p, d or f levels of Te form a band edge, spin–orbit coupling mixes them, which can brighten a weak or forbidden transition, though not one that parity forbids, and can shrink the spread between polarisations.", "The remaining notes are on the crystal's structure and ground state.", "The gap in r²SCAN+rVV10 is typically 20 to 30% too narrow, by our tests.", "With spin–orbit coupling a gap in r²SCAN+rVV10 is usually too narrow, so it needn't be nearer the real one than the gap without."], "caution": "Some of these results are doubtful; see the notes after them.", "structure": {"cell": {"a": 11.728, "b": 6.833, "c": 15.199}, "sites": [["Te", "8f", 0, 0.0804, 0.139], ["Te", "16h", 0.1573, 0.3679, 0.5882], ["Cl", "8g", 0.1649, 0.3038, 0.25], ["O", "4c", 0, 0.9371, 0.25], ["O", "8f", 0, 0.4214, 0.6152], ["O", "16h", 0.1203, 0.0765, 0.5936], ["O", "16h", 0.1517, 0.3351, 0.0366]], "relaxed_in": "r²SCAN+rVV10", "starting_structure": "a measured one from the Crystallography Open Database"}, "values": {"refractive_index_at_long_wavelengths": 2.22, "electronic_permittivity": 4.93, "refractive_index_at_589_nm": 2.31, "refractive_index_at_589_nm_by_polarisation": {"along a": 2.3, "along b": 2.36, "along c": 2.26}, "birefringence_at_long_wavelengths": 0.087, "birefringence_at_589_nm": 0.104, "abbe_number": 19, "onset_of_direct_absorption_at_1_per_μm_eV": 4.26, "onset_above_band_gap_eV": 0.12, "onset_of_direct_absorption_at_10_per_μm_eV": 4.37, "direct_absorption_at_589_nm_per_μm": 0, "efficiency_of_an_ideal_solar_cell_0.5_μm_thick_by_direct_absorption_percent": 0.0}, "ground_state": {"method": "r²SCAN+rVV10", "program": "dft", "energy_above_hull_meV_per_atom": 0, "magnetic_order": "none"}, "notes_on_the_results": {"notes": ["Every transition is moved up by 0.67 eV, which makes the least direct gap 4.20 eV, as in HSE06. The band gap in HSE06 is 4.14 eV, and without phonons nothing is absorbed between the two.", "The transition across r²SCAN+rVV10's least direct gap, at Γ, is forbidden or nearly so: its Kane energy 2|p|²/m is under 0.01 eV. The first transition at that point whose mean Kane energy is 1 eV or more lies 1.00 eV higher.", "Some polarisation reaches 1 per μm at 4.25 eV, and at 4.35 eV all of them do, a spread of 0.10 eV. By axis, it is first reached at 4.27 eV along a, 4.25 eV along b and 4.35 eV along c.", "Up to 11 eV, the mean ε₂, smoothed by 0.1 eV, has a peak of 8.3 at 5.6 eV.", "Spin–orbit coupling, which is left out, narrows the least direct gap by 0.09 eV, and may move the onsets by as much.", "The onsets share the error of HSE06's gap. In our tests on crystals other than halides to which it gave 4 to 6 eV, HSE06 missed 14 measured band gaps by 0.4 eV on average, nearly always too narrow, and 28 edges of absorption by as much, either way.", "The remaining notes are on the crystal's structure and ground state.", "The crystal's relaxation began in space group P2_1/m with 38 atoms in the primitive cell, and ended within 0.03 Å of the higher symmetry of space group Cmcm.", "The ground state's band edges weren't searched for again with spin–orbit coupling, so its gap with that may be too wide."]}, "run_times": {"this_property": ["HSE06 single point with band energies (38 atoms, 10 k-points, bands at 9 k-points): 53 s on 16 vCPUs (AMD EPYC).", "r²SCAN+rVV10 single point with independent-particle optics (38 atoms, 32 k-points, 301 bands, k·p interpolation between the k-points): 65 s on 16 vCPUs (AMD EPYC).", "r²SCAN+rVV10 single point with independent-particle optics (38 atoms, 32 k-points, 1 k-point for the optics, 69 empty bands): 34 s on 16 vCPUs (AMD EPYC).", "Together these used 41 vCPU-minutes."]}}